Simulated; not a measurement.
{"formula": "CsFeGaF6", "space_group": "C2", "property": "effective masses", "method": {"name": "r²SCAN+U without spin–orbit coupling or phonons, as the bare bands' conductivity masses, averaged over each edge's carriers at 300 K", "program": "The DFT code and BoltzTraP2 26.3.1"}, "notes": ["A carrier's mass is the harmonic mean over directions.", "The distance to the next band is the least at one k-point, among the states within 0.1 eV of the edge.", "A density-of-states mass is that of one band with both spins which would hold as many carriers.", "The moments are held in their order, which a real crystal may have lost at 300 K. Another order, even of nearly the same energy, can halve or double a heavy mass.", "Values are capped at 50 mₑ. A heavier mass is only rough, and the interpolation's noise can make it far too light.", "These masses can depend strongly on the U, and with the same U two codes differed by a quarter in one of our tests. Real carriers in such a crystal may hop as small polarons, which are left out.", "Coordinates of k are in the reciprocal axes of the conventional cell.", "The remaining notes are on the crystal's structure and ground state.", "The crystal's structure is within 0.1 Å of space group P312.", "In our tests on five chlorides and bromides, the gap in r²SCAN with a U was up to 1.5 eV too narrow. We have tested no fluoride, whose gap may be several eV too narrow.", "r²SCAN+U can choose the wrong magnetic order, or give one to a crystal that really has none.", "With a U, an order of the d orbitals can distort a crystal far more than it really does."], "caution": "Some of these results are doubtful; see the notes after them.", "structure": {"cell": {"a": 5.37, "b": 9.363, "c": 6.459, "beta": 90.05}, "sites": [["Cs", "2a", 0, 0, 0], ["Fe", "2b", 0, 0.3331, 0.5], ["Ga", "2b", 0, 0.666, 0.5], ["F", "4c", 0.1141, 0.511, 0.3339], ["F", "4c", 0.1697, 0.7989, 0.3303], ["F", "4c", 0.2059, 0.1836, 0.3368]], "relaxed_in": "r²SCAN+U (U = 2.5 eV on Fe)", "starting_structure": "a calculated one from the Alexandria database"}, "values": {"electron_mass_mₑ": 0.57, "electron_masses_by_direction_mₑ": {"along b": 0.54, "along a": 0.55, "along c": 0.63}, "electron_density_of_states_mass_mₑ": 0.36, "effective_density_of_conduction_states_at_300_K_per_cm3": 5.4e+18, "conduction_bottom_at": "Γ", "distance_to_the_next_conduction_band_of_its_spin_eV": 2.53, "distance_to_the_conduction_bottom_of_the_other_spin_eV": 0.12, "hole_mass_mₑ": "over 50", "hole_masses_by_direction_mₑ": {"along a": 32, "along b": "over 50", "along c": "over 50"}, "hole_density_of_states_mass_mₑ": 23, "effective_density_of_valence_states_at_300_K_per_cm3": 2.8e+21, "valence_top_at": "near k = (0.59, 0.03, 0.34)", "distance_to_the_next_valence_band_of_its_spin_eV": "over 3", "distance_to_the_valence_top_of_the_other_spin_eV": 1.93}, "ground_state": {"method": "r²SCAN+U", "program": "dft", "energy_above_hull_meV_per_atom": 44, "magnetic_order": "ferromagnetic", "kind_of_order_is_decided_in_this_method": false}, "notes_on_the_results": {"notes": ["Holes, whose edge lies at a point near k = (0.59, 0.03, 0.34): 32.0 mₑ along a, 89 along b and 3600 along c, with a harmonic mean of 70. Their density-of-states mass, that of one band with both spins which would hold as many carriers as all their valleys do, is 23.2 mₑ. At the edge's own wavevector, the next band of its spin lies 4.01 eV lower. Among the states within 0.1 eV of the edge, that vertical distance falls to about 3.81 eV. The other spin's edge lies about 1.93 eV lower.", "The remaining notes are on the crystal's structure and ground state.", "The crystal's relaxation began in space group P312 with 9 atoms in the primitive cell, and didn't keep that symmetry.", "The crystal lies 44 meV per atom above another structure of this formula, one built by analogy with a form of CsAgFeF₆, in space group Imma.", "The magnetic order is undecided, since the lowest states are too close to rank with confidence.", "The gap depends on the order: in r²SCAN+U and on the same k-points, another state, with opposed spins and no net moment, has a gap that is 0.07 eV wider."], "on_the_method": {"known_error": "We have no test on magnets or on bands as narrow as its holes', whose masses depend strongly on the functional and the U, and whose real carriers often hop as small polarons."}}, "run_times": {"this_property": ["r²SCAN+U single point with band energies, 6 runs (9 atoms, 294 k-points, spin-polarised): from 27 s (bands at 149 k-points) to 48 s (bands at 320 k-points) on 16 vCPUs (Intel Xeon), summing to 3.4 min.", "BoltzTraP2, band interpolation and Boltzmann transport (9 atoms, 3 bands, 325 irreducible k-points): 6 s on 4 vCPUs (AMD EPYC).", "Together these used 55 vCPU-minutes."]}}